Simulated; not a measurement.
{"formula": "Li2NbOF5", "space_group": "C2", "property": "effective masses", "method": {"name": "r²SCAN without spin–orbit coupling or phonons, as the bare bands' conductivity masses, averaged over each edge's carriers at 300 K", "program": "The DFT code and BoltzTraP2 26.3.1"}, "notes": ["A carrier's mass is the harmonic mean over directions.", "The distance to the next band is the least at one k-point, among the states within 0.1 eV of the edge.", "Values are capped at 50 mₑ. A heavier mass is only rough, and the interpolation's noise can make it far too light.", "The remaining notes are on the crystal's structure and ground state.", "In a wide-gap oxide of Ti, V, Nb, Ta, Mo or W, the gap in r²SCAN is typically 0 to 15% below the measured edge of absorption, by our tests."], "caution": "Some of these results are doubtful; see the notes after them.", "structure": {"cell": {"a": 9.212, "b": 6.647, "c": 5.657, "beta": 125.65}, "sites": [["Li", "4c", 0.1741, 0, 0.1986], ["Nb", "2a", 0, 0.5171, 0], ["O", "2a", 0, 0.7811, 0], ["F", "2a", 0, 0.1972, 0], ["F", "4c", 0.1578, 0.4823, 0.8802], ["F", "4c", 0.2045, 0.4803, 0.4015]], "relaxed_in": "r²SCAN", "starting_structure": "a calculated one from the Alexandria database"}, "values": {"electron_mass_mₑ": 24, "electron_masses_by_direction_mₑ": {"along c": 8.2, "normal to the bc plane": "over 50", "along b": "over 50"}, "electron_density_of_states_mass_mₑ": 23, "effective_density_of_conduction_states_at_300_K_per_cm3": 2.8e+21, "conduction_bottom_at": "Γ", "distance_to_the_next_conduction_band_eV": 0.76, "hole_mass_mₑ": 18, "hole_masses_by_direction_mₑ": {"along a": 10, "along b": 15, "normal to the ab plane": "over 50"}, "hole_density_of_states_mass_mₑ": 17, "effective_density_of_valence_states_at_300_K_per_cm3": 1.7e+21, "valence_top_at": "Γ", "distance_to_the_next_valence_band_eV": 0.03}, "ground_state": {"method": "r²SCAN", "program": "dft", "energy_above_hull_meV_per_atom": 23, "magnetic_order": "none"}, "notes_on_the_results": {"notes": ["Electrons, whose edge lies at Γ: 8.24 mₑ along c, 220 normal to the bc plane and 720 along b, with a harmonic mean of 23.6. Their density-of-states mass, with all bands and valleys, is 23.2 mₑ. At the edge's own wavevector, the next band lies 0.81 eV higher. Among the states within 0.1 eV of the edge, that vertical distance falls to about 0.76 eV.", "Holes, whose edge lies at Γ: 10.5 mₑ along a, 15.3 along b and 200 normal to the ab plane, with a harmonic mean of 18.1. Their density-of-states mass, with all bands and valleys, is 16.9 mₑ. At the edge's own wavevector, the next band lies 0.16 eV lower. Among the states within 0.1 eV of the edge, that vertical distance falls to about 0.03 eV.", "The remaining notes are on the crystal's structure and ground state.", "The crystal's relaxation began in space group P1 with 9 atoms in the primitive cell, and ended within 0.03 Å of the higher symmetry of space group C2.", "Another structure of this formula, one from the Materials Project in space group Cm, lies 17 meV per atom below the crystal."], "on_the_method": {"known_error": "We have no test on bands as narrow as its electrons' and holes', whose masses depend strongly on the functional, and whose real carriers often hop as small polarons."}}, "run_times": {"this_property": ["r²SCAN single point with band energies, 5 runs (9 atoms, 4×4×4 k-mesh): from 12 s (bands at 197 k-points) to 16 s (bands at 272 k-points) on 16 vCPUs (Intel Xeon), summing to 70 s.", "BoltzTraP2, band interpolation and Boltzmann transport (9 atoms, 4 bands, 740 irreducible k-points): 15 s on 4 vCPUs (AMD EPYC).", "Together these used 20 vCPU-minutes."]}}